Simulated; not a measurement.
{"formula": "YSn2", "space_group": "Cmmm", "property": "optical response and colour of a metal", "method": {"name": "r²SCAN", "program": "dft", "known_error": "In our tests on 21 metals, its reflectance near 633 nm missed the measured one by 4 percentage points in the median, but by 19 to 28 in copper, TiN and AuAl₂, and in an earlier test by 38 in VN."}, "notes": ["The spectrum is that of independent particles, without local fields or spin–orbit coupling. The free electrons' damping isn't calculated, but taken as 0.1 eV. The transitions between bands are smeared by 0.1 eV, and their lifetimes, which would smooth peaks and dips, are left out.", "A reflectance is a flat surface's at normal incidence, and the colour is that of its mirror reflection in daylight. They and ε are means over polarisations. The film is free-standing and has that mean ε, and the sunlight is AM1.5G. The sphere is far smaller than the wavelength, and a value for a range is a mean over photon energy.", "The lowest plasmon is taken as the first energy at which ε₁ rises through zero with an ε₂ under 2, or under 5 if that zero is sharp. The strongest peak of energy loss can lie far higher. Over 8 eV ε₁ often grazes zero, so the plasmon can be many eV wide, and another zero could have counted. Its energy hasn't been tested against measurement."], "values": {"unscreened_plasma_energy_of_free_electrons_eV": 4.55, "least_unscreened_plasma_energy_over_polarisations_eV": 3.94, "polarisation_of_plasmon_and_onset": "along a", "lowest_plasmon_eV": 13.94, "interband_onset_eV": null, "reflectance_percent": {"450 nm": 54, "550 nm": 54, "633 nm": 57, "650 nm": 58}, "permittivity_at_633_nm": {"ε1": -3.6, "ε2": 20}, "interband_ε2": {"0.5 eV": 68, "0.75 eV": 58, "1 eV": 43, "1.25 eV": 28, "1.5 eV": 22, "2 eV": 19, "3 eV": 16, "5 eV": 8.5}, "plasmonic_quality_−ε1/ε2_at_633_nm": 0.19, "colour_CIELAB": {"L*": 79, "a*": 1, "b*": 1, "C*": 2}, "sunlight_absorbed_by_an_opaque_piece_percent": 38, "daylight_through_a_10_nm_film_percent": 24, "width_of_hyperbolic_range_eV": 0.0, "absorption_of_a_small_sphere_in_water_um2_per_um3": {"400 to 700 nm": 15, "700 to 1350 nm": 5.1}, "mean_interband_ε2_from_800_to_2500_nm": 43}, "structure": {"cell": {"a": 4.382, "b": 16.324, "c": 4.423}, "sites": [["Y", "4i", 0, 0.3555, 0], ["Sn", "2a", 0, 0, 0], ["Sn", "2c", 0.5, 0, 0.5], ["Sn", "4j", 0, 0.1884, 0.5]], "relaxed_in": "r²SCAN", "starting_structure": "a calculated one from the Alexandria database"}, "ground_state": {"method": "r²SCAN", "program": "dft", "energy_above_hull_meV_per_atom": 25, "magnetic_order": "none"}, "notes_on_the_results": {"notes": ["The free electrons' plasma energy is 4.55 eV (5.0 along a, 3.9 along b and 4.7 along c). The plasmon is given for light polarised along a, where the crystal conducts best. With the transitions between bands, the lowest plasmon lies at 13.94 eV, where that polarisation's ε₁ rises through zero and ε₂, with the free electrons' part, is 0.16.", "For light polarised along a, the ε₂ of the transitions between bands is already over 1 at 0.3 eV, the lowest energy that is looked at, so no onset is given. A clear window, in which it stays under 1 just above the plasmon, is looked for only where the plasmon lies under 5 eV.", "At 633 nm, depending on the polarisation, it reflects 61% along a, 56% along b and 55% along c, a contrast of 7 points by the unrounded values.", "The absorption of a small sphere of it in water has no strong, clear peak between 0.5 and 5 eV, but rises to 62 μm² per μm³ by 5 eV. The sphere's plasmon needs ε₁ near −3.5 and a small ε₂.", "The remaining notes are on the crystal's structure and ground state.", "The crystal lies 25 meV per atom above another structure of this formula, one from the Materials Project in space group Cmcm."]}, "run_times": {"this_property": ["r²SCAN single point with independent-particle optics (6 atoms, 400 k-points, 100-point k-mesh for the optics, 94 bands, k·p interpolation between the k-points): 81 s on 4 vCPUs (Intel Xeon)."]}}